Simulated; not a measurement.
{"formula": "ZnBe2S3", "space_group": "Fdd2", "property": "self-trapping of a carrier as a small polaron", "of": {"carrier": "hole"}, "method": {"name": "r²SCAN supercell at one k-point, searched from several distortions in PBEsol, with the carrier's self-interaction avoided by taking its energy from an orbital of the distorted, neutral cell and its forces from a run with a twentieth of it", "program": "VASP 6.6.1, with our DFT code for the permittivities", "known_error": "In 34 cases in oxides and halides, of which only three were free holes, it agreed with measurement on whether a carrier traps itself."}, "notes": ["A starting distortion around a single atom was calculated for S, and for no other element.", "Only a few of the crystal's bonds and sites were distorted, so a trap elsewhere isn't ruled out.", "The remaining notes are on the crystal's structure and ground state.", "The gap in r²SCAN is typically 20 to 30% too narrow, by our tests."], "values": {"trapping_energy_eV": 0.0}, "structure": {"cell": {"a": 7.148, "b": 21.424, "c": 10.031}, "sites": [["Zn", "16b", 0.0017, 0.1696, 0], ["Be", "8a", 0, 0, 0.0005], ["Be", "8a", 0, 0, 0.4999], ["Be", "16b", 0.0009, 0.1656, 0.4991], ["S", "16b", 0.0018, 0.2576, 0.1332], ["S", "16b", 0.0161, 0.4212, 0.6233], ["S", "16b", 0.0162, 0.0825, 0.6174]], "relaxed_in": "r²SCAN", "starting_structure": "a calculated one from the Alexandria database"}, "ground_state": {"method": "r²SCAN", "program": "our DFT code", "energy_above_hull_meV_per_atom": 19, "magnetic_order": "none"}, "notes_on_the_results": {"notes": ["The supercell has 72 atoms, and its images lie 10.0 Å apart. In that cell, at one mean-value k-point, away from Γ, VASP relaxed five starting distortions with PBEsol, in which none bound the hole, and then the likeliest of them with r²SCAN. In r²SCAN, at that k-point, the undistorted cell's highest filled orbital is 81% on S, 14% on Zn and 5% on Be, counting only what lies within spheres about the atoms.", "No self-trapped hole was found. From the likeliest starting structure it spread too far to count as localised in both functionals, even when the forces that it exerts on the atoms were artificially increased. So the trapping energy is given as 0. A large polaron, wider than the cell, isn't ruled out."]}, "run_times": {"this_property": ["Our DFT code, r²SCAN single point (24 atoms, 32 k-points): 13 s on 4 vCPUs (Intel Xeon).", "Our DFT code, r²SCAN DFPT Γ-point phonons, permittivity and Born charges with their ground state (24 atoms, 32 k-points, further k-points of its own for the field's response): 78 s on 16 vCPUs (AMD EPYC).", "pydefect, finite-size charge corrections: 4 s on 4 vCPUs (AMD EPYC)."]}}